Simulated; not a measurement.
{"formula": "Na2Mn2Se3", "space_group": "C2/c", "property": "dielectric response", "method": {"name": "r²SCAN finite displacements for the vibrations and the Born charges, by forces and Berry phases, and HSE06 perturbation theory for the electronic permittivity, at 0 K, in its magnetic order", "program": "dft", "known_error": "In our tests of this method on magnetic insulators in which HSE06 gave a value, most of them with a U, the electronic permittivity was typically 5% from the measured one (12 crystals, whose mean errors reached 10%), and the static one typically 7% (15, many measured at room temperature, whose mean errors reached 21%)."}, "notes": ["The indices and the reflectance, at normal incidence, hold well below the gap and above the vibrations, and the polarisability is by Clausius and Mossotti's relation. A single permittivity is a mean over directions, and the single index and the reflectance follow from the mean electronic permittivity. The principal indices are listed lowest first, and the birefringence is their spread.", "Tensors have x along a and y in the plane of a and b, and a Born tensor is that of the atom at its site's listed position, with a row for each direction of the field. An element's sites are numbered in the structure's order.", "The listed frequencies are harmonic, at Γ and transverse, with each degenerate set given once. Stability away from Γ wasn't calculated.", "The remaining notes are on the crystal's structure and ground state.", "A non-collinear magnetic order, of which none was calculated, may be lower.", "r²SCAN can choose the wrong magnetic order, or give one to a crystal that really has none."], "caution": "Some of these results are doubtful; see the notes after them.", "values": {"static_permittivity": 8.51, "electronic_permittivity": 4.62, "ionic_permittivity": 3.89, "refractive_index": 2.15, "principal_refractive_indices": [2.095, 2.169, 2.184], "birefringence": 0.088, "reflectance_below_the_gap": 0.133, "electronic_polarisability_Å3_per_formula_unit": 22.1, "static_permittivity_tensor": [[8.9, 0, 0.39], [0, 7.94, 0], [0.39, 0, 8.7]], "electronic_permittivity_tensor": [[4.43, 0, -0.1], [0, 4.77, 0], [-0.1, 0, 4.67]], "born_charges_e": [{"site": "Na1", "mean": 1.26, "tensor": [[1.54, 0, 0.27], [0, 1.06, 0], [0.14, 0, 1.17]]}, {"site": "Na2", "mean": 1.26, "tensor": [[1.49, 0, 0.15], [0, 1.04, 0], [0.14, 0, 1.27]]}, {"site": "Na3", "mean": 1.13, "tensor": [[1.15, 0, 0.09], [0.1, 1.18, -0.05], [0.15, 0.06, 1.07]]}, {"site": "Mn1", "mean": 1.56, "tensor": [[1.17, -0.05, -0.17], [0.36, 1.91, 0.03], [-0.17, 0.09, 1.6]]}, {"site": "Mn2", "mean": 1.63, "tensor": [[1.41, 0.23, -0.27], [0.38, 1.75, 0.34], [-0.26, 0.09, 1.73]]}, {"site": "Se1", "mean": -1.83, "tensor": [[-1.79, 0, -0.43], [-0.15, -1.98, 0.17], [-0.45, 0.3, -1.72]]}, {"site": "Se2", "mean": -1.74, "tensor": [[-1.84, -0.17, 0.16], [-0.4, -1.56, 0.21], [0.14, 0.27, -1.83]]}, {"site": "Se3", "mean": -2.01, "tensor": [[-1.61, 0.12, 0.41], [0.03, -2.35, 0.13], [0.45, -0.02, -2.06]]}], "infrared_active_frequencies_cm-1": [53, 59, 62, 73, 73, 83, 84, 85, 98, 100, 107, 111, 112, 118, 123, 128, 134, 136, 140, 144, 149, 153, 154, 167, 172, 185, 186, 192, 193, 199, 202, 204, 218, 219, 221, 234, 236, 242, 249], "permittivity_that_each_adds": [0.0, 0.02, 0.18, 0.0, 0.01, 0.01, 0.0, 0.0, 0.01, 0.01, 0.27, 0.32, 0.01, 0.0, 0.22, 0.0, 0.29, 0.0, 0.08, 0.01, 0.29, 0.55, 0.03, 0.03, 0.0, 0.23, 0.01, 0.18, 0.16, 0.2, 0.07, 0.07, 0.0, 0.37, 0.01, 0.07, 0.05, 0.11, 0.0], "other_optical_frequencies_cm-1": [57, 57, 61, 62, 65, 71, 74, 77, 87, 89, 91, 100, 107, 111, 118, 120, 122, 127, 134, 137, 140, 142, 147, 147, 153, 163, 166, 170, 179, 181, 190, 193, 201, 202, 205, 206, 215, 218, 222, 232, 247, 257], "highest_polar_longitudinal_frequency_cm-1": 262}, "structure": {"cell": {"a": 15.432, "b": 13.788, "c": 7.181, "beta": 117.39}, "sites": [["Na", "4e", 0, 0.068, 0.25], ["Na", "4e", 0, 0.7819, 0.25], ["Na", "8f", 0.1062, 0.416, 0.6443], ["Mn", "8f", 0.1883, 0.2392, 0.2658], ["Mn", "8f", 0.2124, 0.0782, 0.7935], ["Se", "8f", 0.1099, 0.3842, 0.0486], ["Se", "8f", 0.1322, 0.2193, 0.5466], ["Se", "8f", 0.1499, 0.0757, 0.0703]], "relaxed_in": "r²SCAN", "starting_structure": "a calculated one from the Materials Project"}, "ground_state": {"method": "r²SCAN", "program": "dft", "energy_above_hull_meV_per_atom": 0, "magnetic_order": "antiferromagnetic"}, "notes_on_the_results": {"notes": ["Those differ slightly, which adds to the error of any difference between the runs, and can by itself fail a check.", "Perturbation theory here doesn't take r²SCAN with spin, so the electronic permittivity is HSE06's, on the same structure. The field's k-mesh was a little too coarse. So HSE06's response is corrected by half of the change that PBEsol+U shows from that mesh to a converged one, since HSE06's electronic permittivity changed by about that share in our tests. Uncorrected, the mean electronic permittivity is 4.56.", "Of the 3.89 that the ions add to the mean permittivity, 0.55 comes from the vibration at 153 cm⁻¹ (kinetic energy 86% Na and 10% Se), 0.37 from that at 219 cm⁻¹ (35% Na, 34% Mn and 30% Se) and 0.32 from that at 111 cm⁻¹ (60% Na and 33% Se). The lowest vibration that adds 0.1 or more is at 62 cm⁻¹ (62% Se, 20% Mn and 19% Na), and adds 0.18. The polar vibrations' mean frequency, weighted by what each adds and taken over inverse squares, is 135 cm⁻¹.", "The lowest optical vibration's kinetic energy is 65% Se and 28% Mn, and the highest one's 60% Mn and 38% Se.", "The structure's symmetry forbids piezoelectricity.", "For comparison, the crystal was relaxed again and calculated wholly in PBEsol, with a U of 3.9 eV on Mn. Its volume there is 1.5% larger. Its gap on the k-mesh is then 1.99 eV. That gives a mean electronic permittivity of 5.13 and a static one of 9.39, with the lowest vibration at 48 cm⁻¹. That relaxation, and any run in PBEsol with phonons or Berry phases, count in this record's times, but not in its values.", "The remaining notes are on the crystal's structure and ground state.", "Without a U, the gap in r²SCAN of a compound with moments on an open d shell can be several times too narrow."]}, "run_times": {"this_property": ["r²SCAN finite-difference Γ-point phonons with their ground state (56 atoms, 12 k-points, spin-polarised): 2.5 h on 16 vCPUs (Intel Xeon).", "r²SCAN single point with Berry-phase polarisation, 43 runs (56 atoms, 36 k-points, spin-polarised): 2.2 to 12 min each on 16 vCPUs (Intel Xeon), summing to 4.2 h.", "HSE06 single point (56 atoms, 4 k-points, spin-polarised): 5.6 min on 16 vCPUs (Intel Xeon).", "HSE06 DFPT permittivity and Born charges with their ground state (56 atoms, 4 k-points, spin-polarised): 7.1 h on 32 vCPUs (Intel Xeon).", "PBEsol+U single point, 3 runs (56 atoms, spin-polarised): from 30 s (8 k-points) to 87 s (45 k-points) on 16 vCPUs (Intel Xeon), summing to 3.1 min.", "PBEsol+U single point with band energies, 4 runs (56 atoms, 45 k-points, spin-polarised): from 2.1 min (bands at 26 k-points) to 7.8 min (bands at 69 k-points) on 16 vCPUs (Intel Xeon), summing to 20 min.", "PBEsol+U DFPT permittivity and Born charges with their ground state (56 atoms, 4 k-points, spin-polarised): 23 min on 16 vCPUs (Intel Xeon).", "PBEsol+U DFPT permittivity and Born charges with their ground state (56 atoms, 12 k-points, further k-points of its own for the field's response, spin-polarised): 8.4 min on 16 vCPUs (Intel Xeon).", "PBEsol+U relaxation (56 atoms, 8 k-points, spin-polarised, 6 steps): 51 s on 16 vCPUs (Intel Xeon).", "PBEsol+U DFPT Γ-point phonons, permittivity and Born charges with their ground state (56 atoms, 12 k-points, further k-points of its own for the field's response, spin-polarised): 59 min on 16 vCPUs (Intel Xeon).", "Together these used 365 vCPU-hours."]}}